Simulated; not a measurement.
{"formula": "Ba8MgAg2", "space_group": "Cm", "property": "relaxed structure and formation energy", "method": {"name": "r²SCAN", "program": "dft", "known_error": "On alloys and other crystals with few anions or none in our tests, it missed measured formation enthalpies by 0.05 eV per atom and volumes by 1.5% on average. Its competing phases and elements may have used any of our builds. Put on one zero, their energies agreed within 0.13 meV per atom in nine of ten, but about one magnetic run in fifty ended in another state."}, "notes": ["A learned potential took the relaxation's first steps, and DFT finished it. No distortion of lower symmetry was looked for, except any that an order of spins or orbitals brings, so the crystal may be unstable against one.", "The hull is built from a list of measured and predicted phases of these elements, in the same method. Most of those were relaxed by a learned potential and then loosely by DFT, which in a few left the potential's cell as it was.", "In our tests the cohesive energies of 22 transition metals missed by 0.4 eV per atom on average, and a compound carries its elements' errors in proportion.", "The states at the Fermi level are averaged over about 0.1 eV.", "A label such as Ba1 counts that element's sites, in the structure's order.", "The formation energy is relative to bcc Ba, hcp Mg and fcc Ag.", "Our list of phases has no other structure of this formula, so none was compared.", "r²SCAN can give a metal moments that are too large, or that the real one lacks, and can choose the wrong order."], "caution": "Some of these results are doubtful; see the notes after them.", "structure": {"cell": {"a": 10.91, "b": 15.408, "c": 6.586, "beta": 103.34}, "sites": [["Ba", "2a", 0, 0, 0], ["Ba", "2a", 0.2616, 0, 0.5886], ["Ba", "4b", 0.1301, 0.2494, 0.7921], ["Ba", "4b", 0.3211, 0.3669, 0.3896], ["Ba", "4b", 0.4425, 0.1332, 0.196], ["Mg", "2a", 0.6336, 0, 0.8085], ["Ag", "4b", 0.1312, 0.181, 0.2921]], "relaxed_in": "r²SCAN", "before_relaxation": {"source": "a calculated one from the Alexandria database", "space_group": "Cm", "cell": {"a": 10.755, "b": 15.529, "c": 6.696, "beta": 104.35}, "sites": [["Ba", "2a", 0, 0, 0], ["Ba", "2a", 0.2554, 0, 0.606], ["Ba", "4b", 0.1259, 0.2559, 0.8017], ["Ba", "4b", 0.3204, 0.3695, 0.3947], ["Ba", "4b", 0.4324, 0.131, 0.2091], ["Mg", "2a", 0.6288, 0, 0.8179], ["Ag", "4b", 0.1265, 0.1837, 0.3024]]}}, "values": {"formation_energy_eV_per_atom": -0.052, "energy_above_hull_meV_per_atom": 59, "cohesive_energy_eV_per_atom": 2.21, "band_gap_eV": 0.0, "states_at_fermi_level_per_eV_per_atom": 0.85, "unenhanced_sommerfeld_coefficient_mJ_per_K2_per_mol_of_atoms": 2.01, "density_g_per_cm3": 4.13, "volume_Å3_per_atom": 48.97, "magnetic_order": "ferromagnetic", "kind_of_order_is_decided_in_this_method": false, "net_moment_μB_per_formula_unit": 0.24, "dimensions_of_bonding": 3, "is_polar": true, "nearest_neighbours_Å": {"Ba–Ag": 3.45, "Ba–Mg": 3.86}, "neighbours": {"Ba1, Ba2 and Ba5": "2 Ag at 3.50 to 3.67 Å, 1 Mg at 3.90 to 4.19 Å and 8 Ba at 4.03 to 4.53 Å", "Ba3": "2 Ag at 3.45 and 3.46 Å (144° apart), 1 Mg at 3.86 Å and 8 Ba at 4.13 to 4.42 Å", "Ba4": "2 Ag at 3.51 and 3.66 Å (110° apart), 8 Ba at 4.03 to 4.53 Å and 2 Mg at 4.31 and 4.41 Å", "Mg": "10 Ba at 3.86 to 4.41 Å", "Ag": "8 Ba at 3.45 to 3.67 Å"}, "lowest_mixture_of_other_formulas": [{"formula": "Ba", "share_of_atoms": 0.5}, {"formula": "BaAg", "space_group": "Pnma", "share_of_atoms": 0.364, "formation_energy_eV_per_atom": -0.267, "structure_is_from": "the Materials Project"}, {"formula": "BaMg2", "space_group": "P6_3/mmc", "share_of_atoms": 0.136, "formation_energy_eV_per_atom": -0.097, "structure_is_from": "the Materials Project"}], "energy_above_that_mixture_meV_per_atom": 59}, "notes_on_the_results": {"notes": ["The magnetic order is undecided, since no order with opposed spins was tried."]}, "run_times": {"relaxation_and_ground_state": ["The learned potential PET-MAD, first guess at the structure, which DFT may not use (11 atoms): 13 s on 4 vCPUs (AMD EPYC).", "r²SCAN single point, 2 runs (11 atoms): 20 s (72 k-points, light settings) and 1.8 min (24 k-points, spin-polarised) on 4 vCPUs (AMD EPYC).", "r²SCAN single point, 2 runs (11 atoms, 72 k-points, spin-polarised, light settings): 60 s to 1.9 min each on 16 vCPUs (AMD EPYC).", "r²SCAN relaxation, 5 runs (11 atoms): from 31 s (200 k-points, 2 steps) to 6.3 min (80 k-points, spin-polarised, 8 steps) on 16 vCPUs (AMD EPYC), summing to 17 min.", "r²SCAN single point with band energies (11 atoms, 200 k-points, bands at 164 k-points, spin-polarised): 4.4 min on 16 vCPUs (AMD EPYC).", "Together these used 6.8 vCPU-hours."]}}